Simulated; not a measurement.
{"formula": "In6Ga7", "space_group": "R-3m", "property": "orbital make-up of the electronic states", "method": {"name": "r²SCAN, with Löwdin's projections of the states", "program": "our DFT code", "known_error": "In our tests on 61 crystals, our DFT code and VASP agreed within 0.05 eV on a centre and 1 point on a share nine times in ten, but another choice of orbitals often changes a share by 10 to 60% of itself, and typically moves a centre by 0.1 eV, or by 0.3 for an early metal's d and 0.7 for a metal's p."}, "notes": ["Our DFT code projects the states on free atoms' orbitals, made orthogonal by Löwdin's method, and our own script averages over energy, so counts and shares are approximate.", "A shell's centre is the mean energy of the middle 80% of its filled states, over all its element's atoms, and its marks are the means around their 10% and 90% points. Its count includes its share of the bonds, so a formally empty shell has one too.", "Energies are from the Fermi level, and states are counted down to −17 eV. A shell may have gaps between its marks, so its centre is a mean and needn't be a level. Weight in a distant band can pull a mark far out, and the centre too.", "Densities of states are of both spins, and are converged to about 5%, except beside narrow peaks and in dips. Those at the Fermi level are averaged over about 0.1 eV, so beside a steep edge they take in its tail.", "The rest of the states lies in shells that aren't named, such as most elements' outer s, or in no orbital, as between the atoms.", "These states are calculated without spin–orbit coupling, which would split In 5p."], "structure": {"cell": {"a": 5.667, "c": 30.828}, "sites": [["In", "6c", 0, 0, 0.1653], ["In", "6c", 0, 0, 0.3431], ["In", "6c", 0, 0, 0.4501], ["Ga", "3a", 0, 0, 0], ["Ga", "18h", 0.1661, 0.8339, 0.7438]], "relaxed_in": "r²SCAN", "starting_structure": "a calculated one from the Alexandria database"}, "values": {"filled_shells": {"In 5s": {"electrons_per_atom": 1.3, "centre_eV": -4.25, "lower_mark_eV": -8.4, "upper_mark_eV": -1.0}, "In 5p": {"electrons_per_atom": 1.6, "centre_eV": -3.9, "lower_mark_eV": -8.9, "upper_mark_eV": -0.6}, "Ga 4s": {"electrons_per_atom": 1.3, "centre_eV": -5.22, "lower_mark_eV": -9.8, "upper_mark_eV": -1.1}, "Ga 4p": {"electrons_per_atom": 1.8, "centre_eV": -4.19, "lower_mark_eV": -8.7, "upper_mark_eV": -0.7}}, "states_at_the_fermi_level_per_eV_per_atom": 0.41, "mean_states_per_eV_per_atom_in_ranges_from_the_fermi_level": {"−1.5 to 0 eV": 0.4, "−0.3 to 0 eV": 0.4, "0 to 0.3 eV": 0.41, "0 to 1.5 eV": 0.43}, "shares_at_the_fermi_level_percent": {"Ga 4p": 37, "In 5p": 31, "Ga 4s": 15, "In 5s": 14, "the rest": 3}, "states_at_the_fermi_level_per_eV_per_atom_of_its_element": {"In 5s": 0.13, "In 5p": 0.28, "Ga 4s": 0.11, "Ga 4p": 0.28}}, "ground_state": {"method": "r²SCAN", "program": "our DFT code", "energy_above_hull_meV_per_atom": 96, "magnetic_order": "none"}, "notes_on_the_results": {"notes": ["Within 1.5 eV of the Fermi level the density of states, per eV and atom and averaged over about 0.1 eV, is highest (0.48) at +1.25 eV. Within 1.5 eV of the Fermi level it is lowest (0.37) at the lower end of that range."]}, "run_times": {"this_property": ["Our DFT code, r²SCAN single point with density of states (13 atoms, 8×8×8 k-mesh, 14×14×14 k-mesh for the density of states): 49 s on 16 vCPUs (AMD EPYC)."]}}